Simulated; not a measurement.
{"formula": "Ni3Sn", "space_group": "Pm-3m", "property": "core-level shift in X-ray photoemission", "of": {"line": "Sn 3d", "reference": "white tin, in space group 141"}, "method": {"name": "r²SCAN without spin–orbit coupling, with a core electron lifted to the Fermi level on one atom in a supercell of 64 atoms, and the valence electrons relaxed (ΔSCF). Our own script subtracts the reference crystal's result", "program": "VASP 6.6.1", "known_error": "In our tests on 43 lines of metals it missed the measured shifts by 0.3 eV on average, and Pd's and Pt's in intermetallics were about 0.6 too high."}, "notes": ["A positive shift is a higher binding energy than the reference's. The initial-state part is from the level's depth in the ground state, and the screening part is positive where the hole is screened less well than in the reference. Satellites, vibrations and surfaces are left out.", "The level's depth is from the crystal's own cell, and the screening part from two runs of the supercell with the same settings, with the hole and without. There the hole's atom is a species of its own, and the others may have softer PAW files.", "The reference was calculated at its measured structure."], "structure": {"cell": {"a": 3.688}, "sites": [["Ni", "3c", 0, 0.5, 0.5], ["Sn", "1a", 0, 0, 0]], "relaxed_in": "r²SCAN", "starting_structure": "a measured one from the Crystallography Open Database"}, "values": {"binding_energy_from_the_fermi_level_eV": 484.77, "binding_energy_shift_eV": -0.13, "initial_state_part_eV": -0.38, "screening_part_eV": 0.25, "counted_from": "the Fermi level", "reference_counted_from": "the Fermi level"}, "ground_state": {"method": "r²SCAN", "program": "our DFT code", "energy_above_hull_meV_per_atom": 6, "magnetic_order": "none"}, "run_times": {"this_property": ["VASP, r²SCAN ground state with its core levels, 2 runs: 38 s (4 atoms, 4,394 k-points) and 51 s (2 atoms, 4,320 k-points) on 16 vCPUs (AMD EPYC).", "VASP, r²SCAN ΔSCF core-level binding energy from a ground state and a core-hole run, 2 runs (3×3×3 k-mesh): 2.8 min (32 atoms) and 6.2 min (64 atoms) on 16 vCPUs (AMD EPYC).", "Together these used 2.8 vCPU-hours.", "Its runs, timed or not, include those on its reference."]}}